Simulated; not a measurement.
{"film": "amorphous In–Zn oxide (In:Zn = 1:5)", "defect": "one added F", "series": "Added F atoms in amorphous In–Zn oxide (In:Zn = 1:5), from site to site", "method": "Plane-wave PAW DFT in our DFT code, at the one k-point (¼, ¼, ¼) and at the film's own fixed lattice. r²SCAN found the structures, with the middle of a smooth cutoff at 330 eV in the searches and then at 540 eV. HSE06, DD-PBE0 and HISS are single points at those structures, at 510 eV. DD-PBE0 has 1/ε∞ = 0.253 of exact exchange, by the film's calculated ε∞, and HISS is a double range-separated hybrid. An even number of electrons was relaxed without spin, and then tested for a lower magnetic state in r²SCAN, but not in the hybrids. \"HSE06, relaxed\" is no single point, but has each structure converged again in HSE06. At each charge DFT relaxed starting structures about the site. Where a first round of those gave a form of the wanted sort, with an even number of electrons, a learned potential proposed more. The lowest form of that sort was taken, which needn't be the lowest in the cell. Where hops were searched, it then settled, step by step, into any lower minimum that it reaches with its charge kept, either over less than 0.2 eV or, if that minimum is no hop away, by a way no higher than its lowest hop. The film wasn't annealed about it. Only the ion F⁻ was searched, between the film's atoms or in the place of an O that it pushes out. The first starts lay within about 3.5 Å of the chosen O, and were followed wherever they relaxed to. A formation energy has the Fermi level at the same method's conduction edge, counts F from ½F₂ at rest, and has Kumagai and Oba's correction for a charge's images. The edges are from a 2×2×2 mesh through Γ. Electrons that spread over more than a quarter of the atoms are the band's, and give no value. Atoms' charges and spins, lengths and harmonic wavenumbers are r²SCAN's, the last with all but the defect's own atoms held. A free energy adds the ideal gases, those atoms' modes and an O₂'s spin states, less the chosen O's three modes for each O of the film that those atoms include or replace, and no other change in the film's vibrations or edges. To see whether the glass itself had relaxed, each of r²SCAN's forms was undone and relaxed, which can miss a gain. A form one hop away wasn't, and may include one. It's the end of a hop that was recorded, and others may end lower. In, Ga and Zn count as bonded to O, F or N within 2.65, 2.35 and 2.5 Å, and to Cl within 0.35 more. Two anions are bonded within 2.1 Å, or 2.3 with Cl. A metal's count of O leaves out an added O₂. Its bond to O is broken or made if it passes that length by 0.15 Å on both sides. Coordinates are in Å from the middle of the defect's anions, or from the O that has most of a lone hole, as are a form's distances to the chosen site and to other forms. The film's change leaves out any atom that is added or taken out, with its bonds.", "film's_making": "The film is modelled by 6 cubic, periodic and stoichiometric cells of 150 atoms, with no surface and no hydrogen of their own. A learned potential cooled each from a melt, at 30 K/ps from 1,900 to 700 K, at no pressure. Most compositions were cooled more slowly, but those like this one then tend to crystallise. 2 more of this film's cells were dropped for beginning to crystallise. r²SCAN relaxed the cells to zero pressure, though a cube keeps a shear stress of about 1 GPa, and aged them: it put a vacancy (neutral, and +2) or a proton at each O, or a hydride beside each metal atom, relaxed, undid that and relaxed again, and kept any form that was over 0.04 eV lower with no O–O or metal–metal bond. A wider search can still find lower ones. A sputtered or ALD film isn't made so, and its structure may differ.", "known_errors": "At 30 sites of ten such defects in three compositions, r²SCAN's search was repeated with up to twice the starts and other random shakes. Of their 55 forms, 51 kept their energy within 0.05 eV. The other four differed by 0.3 to 0.5 eV (20 to 35% of r²SCAN's mean gap), two each way, so a search can miss a lower form. In cells four times as large, relaxed again in r²SCAN at the lower cutoff and with no new search, 55 formation energies moved by 0.13 eV, and 39 levels by 0.12 (root mean squares; both about 9% of that gap). Those of charged added O, of two holes and of two trapped electrons moved by up to 0.5. At the same structures, 16 r²SCAN levels differed in VASP by 0.04 eV, and 47 formation energies by 0.08 (root mean squares; 3 and 6% of that gap).", "lab_check": "No energy or level of this defect in an amorphous film was compared with a measurement, so those and their trends with composition are unchecked. In crystals, the enthalpies of making ZnF₂ and GaF₃ from their metals' oxides and F₂, with O₂ given off, were compared with measured ones, at 298 K and with r²SCAN's harmonic modes. HSE06's were 2.5% off (0.05 eV for each F; a root mean square), within our bar of 0.2 eV, r²SCAN's and DD-PBE0's 3%, and HISS's 6%. HSE06's gap of amorphous InGaZnO₄ is 21% under measured ones, and DD-PBE0's and HISS's are 8 to 9% over.", "cell": {"atoms": "In12 Zn60 O78", "side_Å": 12.31, "film's_density_g/cm³": 5.92}, "site": "cell 1, site 141, an O that was chosen at random, apart from its cell's others", "cell's_gap_eV": {"r²SCAN": 0.92, "HSE06": 2.04, "DD-PBE0": 2.76, "HISS": 2.92, "HSE06, relaxed": 2.07}, "calculated_static_permittivity_in_the_correction": 12.1, "charges": [{"charge": "−1", "starting_structures": "54", "it_is": "a fluoride ion", "its_anions": [{"atom": "F", "its_metals_(and_how_many_O_each_has)": "Zn at 1.94 Å (3 O), In at 2.31 Å (5 O)", "Bader_charge_e": -0.8}], "from_the_chosen_site_Å": 3.76, "film's_change": {"furthest_move": "O by 1.86 Å", "move_over_0.5_Å": "1 O and 2 Zn", "bonds_broken": "3 Zn–O", "bonds_made": "3 Zn–O"}, "atoms_within_3.5_Å_xyz": "F 0.00 0.00 0.00; Zn 0.34 -1.68 0.90; In -0.19 2.29 -0.23; Zn -0.32 0.91 2.39; O 1.02 2.05 1.53; O -1.72 1.75 1.29; O -0.40 -1.26 -2.48; Zn -1.76 -1.83 -1.23; O -0.18 -0.99 2.69; Zn -2.71 0.96 -0.12; O -1.61 1.68 -1.75; O -0.73 -3.02 -0.08; O 3.11 0.44 0.30; O -3.18 -0.81 -0.44; Zn 2.62 0.80 2.07", "its_own_atoms'_wavenumbers_cm⁻¹": [378, 230, 150], "formation_energy_eV": {"r²SCAN": -3.28, "HSE06": -3.34, "DD-PBE0": -3.68, "HISS": -4.12, "HSE06, relaxed": -3.35}, "of_which_the_images'_correction_in_r²SCAN_eV": 0.09, "to_add_for_a_free_energy_eV": {"against": "1 bar of F₂", "100 °C": 0.31}}], "note_on_the_runs": "A run of rough relaxations has up to four, with the time of all and the steps of the longest.", "run_times": ["rough r²SCAN relaxations of a search, in our DFT code, 16 runs (150 to 151 atoms): 81 to 819 s each on 4 vCPUs (AMD EPYC, Intel Xeon).", "relaxations with a learned potential, and not DFT (151 atoms): 7 s on one shared H100.", "r²SCAN relaxation and single point, in our DFT code (151 atoms): 190 s on 8 vCPUs (AMD EPYC).", "single points in HSE06, DD-PBE0, HISS, with the search for lower states, in our DFT code (151 atoms): 46 s on one H100.", "HSE06 relaxation and single point, in our DFT code (151 atoms): 19 s on one H100.", "r²SCAN force constants by finite differences, in our DFT code, 2 runs (150 to 151 atoms): 131 to 155 s each on 8 vCPUs (AMD EPYC).", "the molecule F₂ in each method, with its modes, in our DFT code (2 atoms): 143 s on 8 vCPUs (AMD EPYC).", "rough r²SCAN relaxations of a search, in our DFT code (150 atoms): 7 s on one H200.", "r²SCAN relaxation and single point, in our DFT code (150 atoms): 10 s on one H200.", "single points in HSE06, DD-PBE0, HISS, with the search for lower states, in our DFT code (150 atoms): 33 s on one H200.", "HSE06 relaxation and single point, in our DFT code (150 atoms): 16 s on one H200.", "single points in r²SCAN, HSE06, DD-PBE0, HISS, with the search for lower states, in our DFT code (150 atoms): 91 s on one H200.", "single points in HSE06, with the search for lower states, in our DFT code (150 atoms): 30 s on one H200."]}